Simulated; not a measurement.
{"formula": "Ba3ThSe5S2", "space_group": "Imm2", "property": "point defect", "of": {"defect": "As on S's site"}, "method": {"name": "r²SCAN+rVV10 supercell at one k-point, searched from several starting structures in PBEsol, corrected for its size, and set against HSE06's band edges", "program": "VASP 6.6.1, with our DFT code for the band edges and the permittivity, and pydefect 0.10.1 for the correction", "known_error": "Twenty-four acceptors' levels were 0.26 eV from measured ones on average, and mostly too deep; formation energies were 0.5 eV off for Schottky and Frenkel pairs, nearly all in halides, and a like calculation of neutral oxygen vacancies was 0.8 eV off."}, "notes": ["Charges from +1 to −1 were calculated, in a supercell of 55 atoms whose images lie 11.7 Å apart. There, at one mean-value k-point, away from Γ, VASP relaxed twelve defect structures with PBEsol, and then, with r²SCAN+rVV10, the best at each charge that the defect held. A relaxation stops, often at its first step in the second functional, once it is predicted to gain under 4 meV more in the first or 8 meV in the second, and that gain is counted. One that runs out of steps may have up to 50 meV left. The size correction (after Kumagai and Oba) uses a static permittivity of 10.3 to 13.3 by axis.", "The remaining notes are on the crystal's structure and ground state.", "The gap in r²SCAN+rVV10 is typically 20 to 30% too narrow, by our tests."], "caution": "Some of these results are doubtful; see the notes after them.", "values": {"host_band_gap_eV": 2.48, "stable_charges": [1, 0, -1], "transition_levels": [{"charges": "+1/0", "above_valence_band_eV": 1.04, "below_conduction_band_eV": 1.45}, {"charges": "0/-1", "above_valence_band_eV": 1.16, "below_conduction_band_eV": 1.32}], "formation_energy_with_fermi_level_at_valence_band_top_eV": {"+1": 0.72, "0": 1.76, "-1": 2.92}, "formation_energy_with_fermi_level_in_mid_gap_eV": 1.68, "growth_for_these_energies": {"favours_the_defect": "most", "chemical_potentials_from_elements_at_0_K_eV": {"As": -0.5, "S": -0.47}, "in_equilibrium_with": ["the phases into which the crystal would decompose, in its place", "solid BaSe from the Materials Project", "solid BaSe₃ from the Materials Project", "solid BaTh₂S₅ from the Materials Project", "solid Ba₃ThSe₇ from the Materials Project", "solid Ba₂As₂Se₅ from the Materials Project"]}, "unpaired_electrons": {"+1": 0, "0": 1, "-1": 0}, "capture_of_a_carrier": {"charge_before": 0, "captures": "electron", "zero_phonon_line_eV": 1.32, "relaxation_energy_eV": 0.46, "mean_phonon_energy_meV": 21, "huang_rhys_factor": 22.5, "classical_barrier_to_nonradiative_capture_eV": 0.4, "emission_peak_if_radiative_eV": 0.86, "emission_width_at_300_K_eV": 0.37}}, "structure": {"cell": {"a": 5.818, "b": 12.45, "c": 9.342}, "sites": [["Ba", "2a", 0, 0, 0], ["Ba", "4d", 0, 0.2625, 0.2986], ["Th", "2b", 0, 0.5, 0.92], ["Se", "2a", 0, 0, 0.3603], ["Se", "4d", 0, 0.2652, 0.9537], ["Se", "4d", 0, 0.4046, 0.6177], ["S", "4c", 0.3196, 0, 0.7088]], "relaxed_in": "r²SCAN+rVV10", "starting_structure": "a calculated one, made by putting other elements into a structure from the Materials Project or the Crystallography Open Database and relaxing it with the learned potential PET-OMat"}, "ground_state": {"method": "r²SCAN+rVV10", "program": "our DFT code", "energy_above_hull_meV_per_atom": 33, "magnetic_order": "none"}, "notes_on_the_results": {"notes": ["Aligned by the mean electrostatic potential, HSE06's valence-band top lies 0.29 eV below r²SCAN+rVV10's, and its conduction-band bottom 0.39 eV above r²SCAN+rVV10's, whose gap is 1.80 eV with the supercell's settings. These values leave out spin–orbit coupling, which narrows the ground state's gap by 0.05 eV. Unless it is said below, a deep level stays put while those edges move, so its depth changes by that edge's shift.", "At a charge of −1, it has 1 S at 2.31 Å, where S had 1 S at 2.10 Å. At a charge of 0, with one unpaired electron and 61% of the atoms' spin on one As, it has 1 S at 2.24 Å, where S had 1 S at 2.10 Å, and lies 0.3 Å off the site. At a charge of +1, it has 2 S at 2.23 to 2.30 Å and 1 Se at 2.49 Å, where S had 1 S at 2.10 Å, and lies 2.1 Å off the site, and one S atom has moved 1.8 Å towards the defect's site.", "These energies put the crystal 33 meV per atom above its competing phases of other formulas, so it is taken as level with them, which narrows the chemical potentials' range or fixes them.", "At a charge of 0 the defect can capture an electron from the conduction-band bottom, which frees 1.32 eV. The atoms then move, by 3.7 amu^½ Å in mass-weighted distance, and give 0.46 eV to phonons, so the emission peaks at 0.86 eV. Of that relaxation, 0.16 eV is the correction for the cell's size, mostly for the ions' polarisation beyond it. The motion and its forces are only those within the cell. By the forces that set off that motion, the phonons' mean energy is 21 meV, and so the Huang–Rhys factor is 22. That makes the band 0.23 eV wide at half its height in the cold, and 0.37 eV at 300 K. The two states' parabolas cross 0.40 eV up, which is the classical barrier to capture without light. Any error in HSE06's gap passes into these energies. Stiff modes rule the phonons' mean energy, so the Huang–Rhys factor is a lower bound. The electron is taken from its band's edge, though by this method it first traps itself in this crystal, by 0.76 eV, which would lower the zero-phonon line by as much. In our tests in GaN, this method's emission peaks were 0.15 to 0.9 eV too low.", "The charge 0 is stable by only 0.06 eV, which is within this method's error, so it may not be stable at all. At a charge of +1 it has moved so far that it is really an interstitial beside a vacancy. Only the nearest neighbours are listed, so longer bonds may be left out. HSE06 often makes so wide a gap too narrow, by a few tenths of an eV or, in the widest, by over 2 eV, so levels may lie further from one edge or both than is given, and one just inside the true gap may be missed. The edges' error also passes into the formation energies of charged states, and of those with a shallow or localised carrier."]}, "run_times": {"this_property": ["Our DFT code, r²SCAN single point, 2 runs (11 atoms): 14 s (32 k-points) and 29 s (135 k-points) on 4 vCPUs (Intel Xeon).", "Our DFT code, r²SCAN single point with band energies, 4 runs (11 atoms): from 14 s (32 k-points, bands at 17 k-points) to 38 s (32 k-points, bands at 57 k-points) on 4 vCPUs, summing to 93 s.", "Our DFT code, HSE06 single point with band energies (11 atoms, 32 k-points, bands at 2 k-points): 1.9 min on 16 vCPUs (Intel Xeon).", "Our DFT code, r²SCAN DFPT Γ-point phonons, permittivity and Born charges with their ground state (11 atoms, 45 k-points, further k-points of its own for the field's response): 35 s on 16 vCPUs (AMD EPYC).", "pydefect, finite-size charge corrections, 13 runs: 1 to 3 s each on 4 vCPUs, summing to 24 s.", "Its runs, timed or not, include those on the perfect crystal, and any on an element, but not those behind its hull of competing phases."]}}